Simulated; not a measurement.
{"formula": "Zr3Pd4Zn4", "space_group": "Immm", "property": "relaxed structure and formation energy", "method": {"name": "r²SCAN", "program": "dft", "known_error": "On alloys and other crystals with few anions or none in our tests, it missed measured formation enthalpies by 0.05 eV per atom and volumes by 1.5% on average. Its competing phases and elements may have used any of our builds. Put on one zero, their energies agreed within 0.13 meV per atom in nine of ten, but about one magnetic run in fifty ended in another state."}, "notes": ["A learned potential took the relaxation's first steps, and DFT finished it. No distortion of lower symmetry was looked for, except any that an order of spins or orbitals brings, so the crystal may be unstable against one.", "The hull is built from a list of measured and predicted phases of these elements, in the same method. Most of those were relaxed by a learned potential and then loosely by DFT, which in a few left the potential's cell as it was.", "In our tests the cohesive energies of 22 transition metals missed by 0.4 eV per atom on average, and a compound carries its elements' errors in proportion.", "The states at the Fermi level are averaged over about 0.1 eV.", "A label such as Zr1 counts that element's sites, in the structure's order.", "The formation energy is relative to ω-Zr (lower in r²SCAN than its usual form), fcc Pd (ferromagnetic in r²SCAN, unlike the real metal; the moments lower that metal by about 10 meV per Pd atom) and hcp Zn.", "Our list of phases has no other structure of this formula, so none was compared."], "structure": {"cell": {"a": 2.893, "b": 4.404, "c": 28.269}, "sites": [["Zr", "2a", 0, 0, 0], ["Zr", "4j", 0.5, 0, 0.36], ["Pd", "4i", 0, 0, 0.4514], ["Pd", "4j", 0.5, 0, 0.1847], ["Zn", "4i", 0, 0, 0.2634], ["Zn", "4j", 0.5, 0, 0.0931]], "relaxed_in": "r²SCAN", "before_relaxation": {"source": "a calculated one from the Alexandria database", "space_group": "Immm", "cell": {"a": 2.909, "b": 4.452, "c": 28.549}, "sites": [["Zr", "2a", 0, 0, 0], ["Zr", "4j", 0.5, 0, 0.3602], ["Pd", "4i", 0, 0, 0.4515], ["Pd", "4j", 0.5, 0, 0.1846], ["Zn", "4i", 0, 0, 0.2639], ["Zn", "4j", 0.5, 0, 0.093]]}}, "values": {"formation_energy_eV_per_atom": -0.526, "energy_above_hull_meV_per_atom": 85, "cohesive_energy_eV_per_atom": 4.1, "band_gap_eV": 0.0, "states_at_fermi_level_per_eV_per_atom": 0.65, "unenhanced_sommerfeld_coefficient_mJ_per_K2_per_mol_of_atoms": 1.54, "density_g_per_cm3": 8.86, "volume_Å3_per_atom": 16.38, "magnetic_order": "none", "dimensions_of_bonding": 3, "is_polar": false, "nearest_neighbours_Å": {"Pd–Zn": 2.54, "Zr–Zr": 2.89}, "neighbours": {"Zr1": "2 Zr at 2.89 Å, 8 Pd at 2.97 Å and 4 Zn at 3.00 Å", "Zr2": "2 Zr at 2.89 Å, 6 Pd (4 at 2.92 and 2 at 2.96 Å) and 6 Zn (4 at 2.95 and 2 at 3.09 Å)", "Pd1": "2 Zn at 2.54 Å, 3 Pd (1 at 2.75 and 2 at 2.89 Å) and 6 Zr (2 at 2.96 and 4 at 2.97 Å)", "Pd2": "5 Zn (1 at 2.59 and 4 at 2.65 Å), 2 Pd at 2.89 Å and 4 Zr at 2.92 Å", "Zn1": "4 Pd at 2.65 Å, 6 Zn (4 at 2.74 and 2 at 2.89 Å) and 2 Zr at 3.09 Å [anticuboctahedron]", "Zn2": "3 Pd (2 at 2.54 and 1 at 2.59 Å), 2 Zn at 2.89 Å and 6 Zr (4 at 2.95 and 2 at 3.00 Å)"}, "lowest_mixture_of_other_formulas": [{"formula": "ZrPd2Zn", "space_group": "Pmmn", "share_of_atoms": 0.727, "formation_energy_eV_per_atom": -0.7, "structure_is_from": "OQMD"}, {"formula": "ZrZn2", "space_group": "Fd-3m", "share_of_atoms": 0.273, "formation_energy_eV_per_atom": -0.374, "structure_is_from": "the Materials Project"}], "energy_above_that_mixture_meV_per_atom": 85}, "notes_on_the_results": {"notes": ["No lower state came from starting with parallel or opposed spins."]}, "run_times": {"relaxation_and_ground_state": ["The learned potential PET-MAD, first guess at the structure, which DFT may not use (11 atoms): 13 s on 4 vCPUs (Intel Xeon).", "r²SCAN single point, 9 runs (11 atoms): from 13 s (192 k-points, light settings) to 31 s (480 k-points) on 4 vCPUs, summing to 2.9 min.", "r²SCAN single point, 4 runs (22 atoms, spin-polarised, light settings): from 18 s (96 k-points) to 37 s (120 k-points) on 16 vCPUs (AMD EPYC), summing to 1.7 min.", "r²SCAN relaxation, 2 runs (11 atoms): 11 s (240 k-points, 5 steps) and 18 s (480 k-points, 4 steps) on 16 vCPUs (AMD EPYC).", "r²SCAN single point with band energies (11 atoms, 240 k-points, bands at 240 k-points): 17 s on 16 vCPUs (AMD EPYC).", "Together these used 52 vCPU-minutes."]}}